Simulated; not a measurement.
{"formula": "Bi2SeS2", "space_group": "Immm", "property": "a calculation that gave no result", "of": {"calculation": "a search for hops corrected by DFT", "settings": {"ion": "S", "by": "vacancy", "directions": 1}}, "method": {"name": "a search for hops corrected by DFT, for the crystal as relaxed in r²SCAN+rVV10", "program": "UPET 0.3.1, and the DFT code"}, "notes": ["The remaining notes are on the crystal's structure and ground state.", "The ground state's two gaps alone don't show whether spin–orbit coupling has inverted the bands.", "Without spin–orbit coupling, the gap in r²SCAN+rVV10 of a compound of Pb, Bi or Po can be far wider than the real one, as it is in PbTe and Bi₂Te₃.", "With spin–orbit coupling a gap in r²SCAN+rVV10 is usually too narrow, unless the bands are inverted, so it needn't be nearer the real one than the gap without."], "structure": {"cell": {"a": 4.083, "b": 5.559, "c": 12.976}, "sites": [["Bi", "4i", 0, 0, 0.1607], ["Se", "2b", 0, 0.5, 0.5], ["S", "4j", 0.5, 0, 0.3082]], "relaxed_in": "r²SCAN+rVV10", "starting_structure": "a calculated one from the Alexandria database"}, "ground_state": {"method": "r²SCAN+rVV10", "program": "dft", "energy_above_hull_meV_per_atom": 81, "magnetic_order": "none"}, "notes_on_the_results": {"notes": ["No barrier is given for S by vacancies, since DFT didn't settle the vacancy in 10 steps from the learned potential's structure. The search ran in the learned potential PET-MAD, in a supercell of 45 atoms that repeats every 12.2 Å, with the crystal's lattice held. The vacancy is made by removing S²⁻, against a uniform background charge. Energies are counted from the vacancy's lowest form, and the potential's values, in the same supercell, are in brackets. Those values and all of the potential's other figures below come from structures that the potential relaxed and DFT didn't. The hop calculated in r²SCAN+rVV10 is one of 4.08 Å along a, with its saddle at 0.47 eV (0.92). DFT's steps broke off before they had settled the lowest vacancy, so that energy is only the last step's, and is no result. The potential's own energies, on structures that it relaxed and DFT didn't, give 0.92 eV in this supercell. Taken as they stand, DFT's give a path along a at 0.47 eV. That figure comes from a run that broke down, so it is no result. In the supercell the potential has 0.92 eV for the saddle that limits its own easiest path, and on the same structures, with no atom moved, a second potential, PET-OMat, has 0.88 eV.", "The remaining notes are on the crystal's structure and ground state.", "Another structure of this formula, one built by analogy with a form of Bi₂Te₂Se, in space group R-3m, lies 39 meV per atom below the crystal."]}, "run_times": {"this_calculation": ["The learned potential PET-MAD, relaxations and nudged elastic bands for a vacancy's hops, then single points of the smaller cell in PET-OMat (44 atoms, at least 3 paths, minima and saddles relaxed again with 269 atoms): 7.3 min on 16 vCPUs (AMD EPYC).", "The learned potential PET-MAD, finite-difference Hessian to precondition DFT's steps, 2 runs (44 atoms): 45 to 47 s each on 4 vCPUs (AMD EPYC).", "r²SCAN+rVV10 single point, 22 runs (44 atoms, 1 k-point, charged cell): 17 to 30 s each on 4 vCPUs (AMD EPYC), summing to 8.1 min.", "Together these used 2.6 vCPU-hours."]}}